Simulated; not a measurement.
{"formula": "Mg2Si", "space_group": "Fm-3m", "property": "self-trapping of a carrier as a small polaron", "of": {"carrier": "hole"}, "method": {"name": "r²SCAN supercell at one k-point, searched from several distortions in PBEsol, with the carrier's self-interaction avoided by taking its energy from an orbital of the distorted, neutral cell and its forces from a run with a twentieth of it", "program": "VASP 6.6.1, with our DFT code for the permittivities", "known_error": "In 34 cases in oxides and halides, of which only three were free holes, it agreed with measurement on whether a carrier traps itself."}, "notes": ["A starting distortion around a single atom was calculated for Si and Mg."], "caution": "The crystal's structure or ground state is in some doubt; see the notes after the results.", "values": {"trapping_energy_eV": 0.0}, "structure": {"cell": {"a": 6.338}, "sites": [["Mg", "8c", 0.25, 0.25, 0.25], ["Si", "4a", 0, 0, 0]], "relaxed_in": "r²SCAN", "starting_structure": "a measured one from the Crystallography Open Database"}, "ground_state": {"method": "r²SCAN", "program": "our DFT code", "energy_above_hull_meV_per_atom": 0, "magnetic_order": "none"}, "notes_on_the_results": {"notes": ["The supercell has 48 atoms, and its images lie 11.0 Å apart. In that cell, at one mean-value k-point, away from Γ, VASP relaxed two starting distortions with PBEsol, in which none bound the hole, and then the likeliest of them with r²SCAN. In r²SCAN, at that k-point, the undistorted cell's highest filled orbital is 78% on Si and 22% on Mg, counting only what lies within spheres about the atoms.", "No self-trapped hole was found. From the likeliest starting structure it spread too far to count as localised in both functionals, even when the forces that it exerts on the atoms were artificially increased. So the trapping energy is given as 0. A large polaron, wider than the cell, isn't ruled out.", "The remaining notes are on the crystal's structure and ground state.", "In r²SCAN, a gap as narrow as this crystal's is often half the real one, or less."]}, "run_times": {"this_property": ["Our DFT code, r²SCAN single point (3 atoms, 5×5×5 k-mesh): 4 s on 4 vCPUs (AMD EPYC).", "Our DFT code, r²SCAN DFPT Γ-point phonons, permittivity and Born charges with their ground state (3 atoms, 6×6×6 k-mesh, 9×9×9 k-mesh for the density and further k-points of its own for the field's response): 16 s on 4 vCPUs (AMD EPYC)."]}}